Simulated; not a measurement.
{"formula": "Ag2MnF6", "space_group": "P4_2/mnm", "property": "effective masses", "method": {"name": "r²SCAN+U without spin–orbit coupling or phonons, as the bare bands' conductivity masses, averaged over each edge's carriers at 300 K", "program": "The DFT code and BoltzTraP2 26.3.1"}, "notes": ["A carrier's mass is the harmonic mean over directions.", "The distance to the next band is the least at one k-point, among the states within 0.1 eV of the edge.", "A density-of-states mass is that of one band with both spins which would hold as many carriers.", "The moments are held in their order, which a real crystal may have lost at 300 K. Another order, even of nearly the same energy, can halve or double a heavy mass.", "Values are capped at 50 mₑ. A heavier mass is only rough, and the interpolation's noise can make it far too light.", "These masses can depend strongly on the U, and with the same U two codes differed by a quarter in one of our tests. Real carriers in such a crystal may hop as small polarons, which are left out.", "Coordinates of k are in the reciprocal axes of the conventional cell.", "The remaining notes are on the crystal's structure and ground state.", "In our tests on five chlorides and bromides, the gap in r²SCAN with a U was up to 1.5 eV too narrow. We have tested no fluoride, whose gap may be several eV too narrow.", "r²SCAN+U can choose the wrong magnetic order, or give one to a crystal that really has none."], "caution": "Some of these results are doubtful; see the notes after them.", "values": {"electron_mass_mₑ": 1.5, "electron_masses_by_direction_mₑ": {"in the ab plane": 1.0, "along c": "over 50"}, "electron_density_of_states_mass_mₑ": 3.0, "effective_density_of_conduction_states_at_300_K_per_cm3": 1.3e+20, "conduction_bottom_at": "A", "distance_to_the_next_conduction_band_of_its_spin_eV": 0.0, "distance_to_the_conduction_bottom_of_the_other_spin_eV": 1.28, "hole_mass_mₑ": 10, "hole_masses_by_direction_mₑ": {"in the ab plane": 9.1, "along c": 15}, "hole_density_of_states_mass_mₑ": 19, "effective_density_of_valence_states_at_300_K_per_cm3": 2.1e+21, "valence_top_at": "near k = (0.21, 0.21, 0)", "distance_to_the_next_valence_band_of_its_spin_eV": 0.0, "distance_to_the_valence_top_of_the_other_spin_eV": 0.05}, "structure": {"cell": {"a": 5.097, "c": 10.117}, "sites": [["Ag", "4e", 0, 0, 0.3409], ["Mn", "2a", 0, 0, 0], ["F", "4f", 0.2529, 0.2529, 0], ["F", "8j", 0.3241, 0.3241, 0.369]], "relaxed_in": "r²SCAN+U (U = 1.7 eV on Mn)", "starting_structure": "a calculated one from the Alexandria database"}, "ground_state": {"method": "r²SCAN+U", "program": "dft", "energy_above_hull_meV_per_atom": 0, "magnetic_order": "ferromagnetic"}, "notes_on_the_results": {"notes": ["Electrons, whose edge lies at A: 1.01 mₑ in the ab plane and over 1700 along c, with a harmonic mean of 1.52. Their density-of-states mass, that of one band with both spins which would hold as many carriers as all their valleys do, is 3.01 mₑ. Two bands of one spin meet at the edge. The other spin's edge lies about 1.28 eV higher.", "HSE06 puts the conduction bottom at M, so the electrons' masses may differ from these.", "HSE06 puts the valence top at M, so the holes' masses may differ from these.", "The gap of these bands, 1.32 eV, is well under HSE06's, 2.55, but HSE06 can overstate the gaps of such compounds, so either may be the nearer."], "on_the_method": {"known_error": "We have no test on magnets or on bands as narrow as its holes', whose masses depend strongly on the functional and the U, and whose real carriers often hop as small polarons."}}, "run_times": {"this_property": ["r²SCAN+U single point with band energies, 6 runs (18 atoms, 144 k-points, spin-polarised): from 16 s (bands at 30 k-points) to 58 s (bands at 320 k-points) on 16 vCPUs (AMD EPYC), summing to 4.0 min.", "r²SCAN+U single point with band energies (18 atoms, 144 k-points, bands at 2 k-points, spin-polarised): 33 s on 4 vCPUs (AMD EPYC).", "BoltzTraP2, band interpolation and Boltzmann transport (18 atoms, 20 bands, 663 irreducible k-points): 30 s on 4 vCPUs (AMD EPYC).", "Together these used 68 vCPU-minutes."]}}